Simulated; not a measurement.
{"formula": "Ba2SrGe2", "space_group": "Immm", "property": "electric field gradients and quadrupole couplings", "method": {"name": "r²SCAN", "program": "dft", "known_error": "In our tests on 74 crystals, 83 quadrupole couplings of various elements lay typically 10% from the measured ones, and within 25% four times in five, though small ones can be far off."}, "notes": ["The gradients are for atoms at rest. Vzz is the tensor's principal value of largest size. A coupling is the size of eQVzz/h, for the isotope's tabulated quadrupole moment Q (Stone, IAEA, INDC(NDS)-0833, 2021)."], "caution": "Some of these results are doubtful; see the notes after them.", "structure": {"cell": {"a": 5.008, "b": 7.064, "c": 10.017}, "sites": [["Ba", "4i", 0, 0, 0.3062], ["Sr", "2b", 0, 0.5, 0.5], ["Ge", "4g", 0, 0.3055, 0]], "relaxed_in": "r²SCAN", "starting_structure": "a calculated one from the Alexandria database"}, "values": {"sites": {"Ba": {"Vzz_1e21_V_per_m2": -3.83, "asymmetry": 0.35, "Vzz_axis": "along b", "isotope": "137Ba", "quadrupole_coupling_size_MHz": 21.8, "highest_NQR_line_MHz": 11.1}, "Sr": {"Vzz_1e21_V_per_m2": 16.1, "asymmetry": 0.18, "isotope": "87Sr", "quadrupole_coupling_size_MHz": 119, "highest_NQR_line_MHz": 19.8}, "Ge": {"Vzz_1e21_V_per_m2": 12.5, "asymmetry": 0.44, "isotope": "73Ge", "quadrupole_coupling_size_MHz": 59.3, "highest_NQR_line_MHz": 9.74}}}, "ground_state": {"method": "r²SCAN", "program": "dft", "energy_above_hull_meV_per_atom": 96, "magnetic_order": "none"}, "notes_on_the_results": {"notes": ["At Sr and Ge, a coarser mesh of k-points may change the gradient by up to a quarter, or by 0.04 × 10²¹ V/m² where it is small."]}, "run_times": {"this_property": ["r²SCAN single point with electric field gradients (5 atoms, 2,048 k-points): 16 s on 16 vCPUs (Intel Xeon).", "r²SCAN single point with electric field gradients (5 atoms, 1,215 k-points): 33 s on 4 vCPUs (Intel Xeon).", "Together these used 6.5 vCPU-minutes."]}}